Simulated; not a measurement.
{"reaction": "GeCl3 → GeCl2 + Cl", "what": "Loss of Cl from germanium trichloride as a radical, in the gas", "about": "Each species is calculated as one uncharged molecule in vacuum, in its lowest form found, whatever its form in a real solid, liquid or vapour. Molecules are chosen to fill series, and some have never been made.", "series": ["Loss of Cl from MCl3 as a radical, in the gas", "Loss of X from GeX3 as a radical, in the gas", "Loss of Cl from GeClₙ as a radical, in the gas"], "method": {"program": "The DFT code, in Gaussian basis sets, with all electrons and scalar relativity (X2C).", "structures": "Shapes, conformers and spins were searched with the learned potential OrbMol-v2. The lowest few of each spin were then relaxed in PBE0-D3(BJ), which also gave the harmonic vibrations. That used x2c-TZVPPall on C and H, and the energies' basis on other atoms.", "energies": "Single points on those structures, each with a search for lower electronic states, in x2c-TZVPPall (quadruple zeta from K on) with added diffuse functions, and with no counterpoise correction. Open shells are unrestricted, and so is a singlet where that lowers it. Each species has the spin that is lowest in ωB97M-V, which is the main method. ωB97M(2) is a double hybrid.", "CCSD(T)": "On restricted Hartree–Fock orbitals, in x2c-TZVPPall, plus MP2's change on going to x2c-QZVPPall with added diffuse functions. Hf to Hg instead have cc-pwCVTZ-PP and cc-pwCVQZ-PP, with core potentials. The valence is correlated, with any shells just under it, and the rest is frozen. It isn't extrapolated to a complete basis.", "thermal_terms": "An ideal gas at 1 bar, of rigid rotors with PBE0-D3(BJ)'s unscaled harmonic vibrations. The entropy of modes under about 100 cm⁻¹ is damped by Grimme's formula. Only one conformer counts, so entropies and free energies of floppy molecules are rough. All the methods share these terms, and the spin–orbit shift.", "charges_and_bond_orders": "Intrinsic charges and spin populations come from the DFT code's own form of intrinsic atomic orbitals, and bond orders are Wiberg–Mayer indices in similar orbitals.", "spin_orbit_coupling": "Only degenerate radicals' first-order lowering is counted, from their PBE0 orbitals, or for a free atom from the DFT code's built-in PBE atom."}, "check_against_measurements": "On 36 measured main-group bond enthalpies (nearly all to H, halogens or alkyls, and none of them to Ga or In), ωB97M-V is off by a mean of 10 kJ/mol (3.1%), and passes the marks that were set beforehand. Its changes between like molecules are 18% off, and 40 of the 40 clear ones have the right sign. The other methods' mean errors are PBE0-D3(BJ) 4.7% on 39, r²SCAN-D4 5.4% on 39, ωB97M(2) 3.3%, CCSD(T) 3.3% on 38. Cases that the two ωB97M functionals were probably fitted to don't count for those.", "check_of_the_search": "Of 139 random reactions that were searched again, with 2.5 times the effort and other random starts, 0 of 263 species and 2 of 32 saddles came out over 4 kJ/mol lower. The largest fall in a barrier was 41 kJ/mol (13%). The reaction enthalpies moved by a mean of 0.1 kJ/mol (0.04%). That leaves out 1 whose repeat hadn't ended.", "products_less_reactants": {"enthalpy_at_298_K_kJ_per_mol": {"ωB97M-V": 186.0, "PBE0-D3(BJ)": 199.4, "r²SCAN-D4": 208.6, "ωB97M(2)": 184.7, "CCSD(T)": 174.3}, "agreement": "The 5 values agree on its sign. They span 34 kJ/mol, or 18% of ωB97M-V's.", "its_parts_kJ_per_mol": {"ωB97M-V electronic energy": 191.8, "spin–orbit shift": -3.7, "PBE0-D3(BJ) zero-point energy": -4.2, "heating to 298 K": 2.0}, "PBE0-D3(BJ)_entropy_at_298_K_J_per_mol_K": 125, "ωB97M-V_Gibbs_energy_at_1_bar_kJ_per_mol": {"298 K": 149, "500 K": 123, "700 K": 97}, "D3(BJ)_dispersion's_part_of_PBE0's_value_kJ_per_mol": 5.5}, "the_broken_bond_in_PBE0-D3(BJ)": {"ligand": "Cl", "distances_Å": {"Ge–Cl": 2.149}, "bond_order": 0.96, "relaxed_force_constant_N_per_m": 230, "ligand's_intrinsic_charge_e": -0.26, "ligand's_Bader_charge_e": -0.5, "electronic_energy_to_part_the_unrelaxed_fragments_kJ_per_mol": 211, "their_relaxation_afterwards_kJ_per_mol": {"the rest": -7, "the ligand": 0}}, "ceilings_on_the_rate": {"method": "A rough ceiling, as no path was searched: the equilibrium constant, times the rate at which the two products would rejoin if every collision of hard spheres 5 Å across did so, and at most kT/h. A barrier to rejoining, a change of spin or the need to line up makes the real rate lower, perhaps by powers of ten. It's the forward rate alone, in the high-pressure limit, so a small molecule at a reactor's pressure can be far slower, and a surface far faster. The rates aren't checked against measurements, and an error of 10 kJ/mol changes one 8-fold at 300 °C. The methods share their entropies, whose error can be tenfold too, and isn't in the spread.", "200 °C": {"log10_of_the_rate_per_s": {"ωB97M-V": -4.1, "PBE0-D3(BJ)": -5.6, "r²SCAN-D4": -6.6, "ωB97M(2)": -4.0, "CCSD(T)": -2.8}, "spread_across_methods_in_powers_of_ten": 3.8, "in_ωB97M-V": {"set_by": "the products' parting", "ΔH_kJ_per_mol": 186, "log10_of_the_prefactor_of_exp(−ΔH/RT)_per_s": 16.4}}, "300 °C": {"log10_of_the_rate_per_s": {"ωB97M-V": -0.6, "PBE0-D3(BJ)": -1.8, "r²SCAN-D4": -2.6, "ωB97M(2)": -0.4, "CCSD(T)": 0.5}, "spread_across_methods_in_powers_of_ten": 3.1, "in_ωB97M-V": {"set_by": "the products' parting", "ΔH_kJ_per_mol": 186, "log10_of_the_prefactor_of_exp(−ΔH/RT)_per_s": 16.4}}, "400 °C": {"log10_of_the_rate_per_s": {"ωB97M-V": 1.9, "PBE0-D3(BJ)": 0.9, "r²SCAN-D4": 0.2, "ωB97M(2)": 2.0, "CCSD(T)": 2.8}, "spread_across_methods_in_powers_of_ten": 2.7, "in_ωB97M-V": {"set_by": "the products' parting", "ΔH_kJ_per_mol": 186, "log10_of_the_prefactor_of_exp(−ΔH/RT)_per_s": 16.3}}}, "species": [{"species": "GeCl3", "name": "germanium trichloride", "formula": "Cl3Ge", "spin": "doublet", "⟨S²⟩_in_ωB97M-V": 0.754, "starts_relaxed": {"by the learned potential": 16, "by DFT, until clearly higher": 3}, "in_PBE0-D3(BJ)": {"bonds_to_the_centre": [{"ligand": "Cl", "count": 3, "distances_Å": {"Ge–Cl": 2.149}, "bond_order": 0.96, "relaxed_force_constant_N_per_m": 230, "ligand's_intrinsic_charge_e": -0.26}], "angles_degrees": {"Cl–Ge–Cl": [109]}, "centre's_charge_e": {"intrinsic": 0.78, "Bader": 1.49}, "centre's_intrinsic_spin_population": 0.59, "dipole_moment_D": 1.15, "highest_filled_level_eV": -7.64, "orbital_gap_eV": 2.95, "zero_point_energy_kJ_per_mol": 9.8, "entropy_at_298_K_J_per_mol_K": 336, "strongest_harmonic_infrared_bands_[cm⁻¹,km/mol]": [[128, 3], [162, 4], [379, 9], [418, 183]], "atoms_Å": "Ge 0.000 0.000 0.000; Cl 1.586 -1.138 -0.899; Cl 0.638 2.044 0.179; Cl -0.378 -0.783 1.965"}}, {"species": "GeCl2", "name": "germanium dichloride", "formula": "Cl2Ge", "spin": "singlet", "spins_tried": ["singlet", "triplet"], "starts_relaxed": {"by the learned potential": 14, "by DFT, until clearly higher": 7}, "in_PBE0-D3(BJ)": {"bonds_to_the_centre": [{"ligand": "Cl", "count": 2, "distances_Å": {"Ge–Cl": 2.182}, "bond_order": 1.04, "relaxed_force_constant_N_per_m": 213, "ligand's_intrinsic_charge_e": -0.31}], "angles_degrees": {"Cl–Ge–Cl": [100]}, "centre's_charge_e": {"intrinsic": 0.61, "Bader": 1.14}, "dipole_moment_D": 2.1, "highest_filled_level_eV": -8.22, "orbital_gap_eV": 5.13, "zero_point_energy_kJ_per_mol": 5.6, "entropy_at_298_K_J_per_mol_K": 296, "strongest_harmonic_infrared_bands_[cm⁻¹,km/mol]": [[155, 2], [380, 124], [403, 49]], "atoms_Å": "Ge 0.000 0.000 0.000; Cl 1.237 0.302 -1.771; Cl 1.312 -1.291 1.171"}}, {"species": "Cl", "name": "chlorine atom", "formula": "Cl", "smiles": "[Cl]", "spin": "doublet", "⟨S²⟩_in_ωB97M-V": 0.752}], "run_times": ["search over shapes, conformers and spins, with the learned potential OrbMol-v2, 2 runs (3 to 4 atoms): 15 s each on 4 vCPUs (AMD EPYC).", "PBE0-D3(BJ) relaxations and vibrations, in the DFT code, 3 runs (1 to 4 atoms): 5 to 241 s each on 4 vCPUs (AMD EPYC, Intel Xeon).", "single points in four functionals, with PBE0's charges and bond orders, in the DFT code, 3 runs (1 to 4 atoms): 7 to 41 s each on 4 vCPUs (AMD EPYC, Intel Xeon).", "CCSD(T) in a triple-zeta basis, and MP2 in a quadruple-zeta one, in the DFT code (4 atoms): 48 s on 8 vCPUs (AMD EPYC).", "CCSD(T) in a triple-zeta basis, and MP2 in a quadruple-zeta one, in the DFT code, 2 runs (1 to 3 atoms): 4 to 6 s each on 4 vCPUs (AMD EPYC).", "PBE0-D3(BJ) single points of the two unrelaxed fragments, in the DFT code (3 atoms): 8 s on 4 vCPUs (AMD EPYC)."]}